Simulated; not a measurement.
{"series": "Quadrupole couplings: added H atoms in amorphous In–Zn oxides", "what_changes": "Zn's share of the cations, and the rate of cooling where the members' names differ in it", "about": "These values are gathered from the members' own records, and the series may have further members that aren't given here. A pair of members is compared in the methods that have both. The methods disagree on it if two put it in opposite orders, each by more than any stated margin, and it's otherwise too close to tell if one is within that margin. Signs are counted likewise. A percentage is null where the mean size is within the margin. Agreement between methods doesn't show that they're right.", "quantities": [{"quantity": "the mean over a film of the size of ²H's C_Q at a hydroxyl's H at charge +1, in MHz", "methods_and_checks": ["Plane-wave PAW DFT in VASP 6.6.1, with the potentials In_d, Ga_d_GW, Zn, O and H, at 450 eV, in a periodic amorphous cell of about 72 metal atoms, made self-consistent at the one k-point (¼, ¼, ¼). Each run begins with a rough one in PBEsol, which in a charged cell gives a BRMIX warning, as it starts from neutral atoms. Every run is a single point at a structure that r²SCAN relaxed in our DFT code, in a cell that a learned potential had quenched. A defect's structure is a minimum from a search about one site. It needn't be the lowest there, nor its charge the stable one. The cell has one defect for about 100 O, and a uniform background cancels any charge. Its O are matched to the perfect film's by the least movement, which also names any vacant site, and a distance from the defect is from the nearest of that site and its H. r²SCAN and LAK are meta-GGAs, and HSE06 is a screened hybrid. A quadrupole coupling, as NMR sees it, is C_Q = eQV_zz/h, where V_zz is the largest principal value in size of the electric field gradient at the nucleus, with the atoms at rest and no spin. η is that tensor's asymmetry, from 0 to 1, and near 1 the sign of C_Q means little. Q is 2.85783 for ²H, −25.58 for ¹⁷O, 772 for ¹¹⁵In, 107 for ⁷¹Ga and 122 for ⁶⁷Zn, in mb (Pyykkö, Mol. Phys. 116, 1328, 2018), the last good to 8%. The cores are frozen, so their polarisation is left out. The atoms described are any H, any hydroxyl's O, the nearest metal to any H on metal and, where electrons are trapped, the nearby metal or pair of metals whose spheres gain most s electrons in r²SCAN. Beside an H, those must also match the metals that hold the electrons in our DFT code. If that leaves no O or no metal, the most changed one is added, which is that within 4 Å whose 1s level the defect moves most, up or down. In, Ga and Zn count as bonded to O within 2.65, 2.35 and 2.5 Å, and to H within 2.45, 2.2 and 2.25, and H to O within 1.3. Against PySCF's r²SCAN with all electrons in 11 small molecules, the gradients at In, Ga and Zn were on average 10 to 12% too small with the usual potentials, and 2 to 4% with semicore ones, which free the next s and p shells. With either they were about 4% too small at O, and 3% too large at H. In four cells of amorphous InGaZnO₄, semicore potentials raised In's by 10%, Ga's by 9% and Zn's by 4%. No value here is corrected for that. In five defects' cells with the usual potentials, a cutoff of 600 eV or four k-points moved an element's in r²SCAN by under 1% on average. No larger cell was tried, and no second code has repeated a film. Against seven measured couplings of Zn, Ga and O in crystalline oxides and hydroxides, r²SCAN's median miss was 20%, which misses our bar of 15%, LAK's 20% and HSE06's 18%. r²SCAN's were 20 to 26% too small at three Ga, 43% at the one Zn, and up to 17% too large at three O. With semicore potentials, which we tried afterwards, its median miss was 18%. We found none at In or H, or in a film. Sites with no such form, which can be most of them, give no value. Two sites that lead to one form count once, and a quantity is over those that have it in all its methods. The methods share their atoms, so they can agree on a difference that is only the sample's scatter."], "members": [{"member": "In:Ga:Zn = 1:0:0, cooled at 30 K/ps", "note": "Over 29 values, with a standard error of about 0.009. In 3, the form relaxes to another structure in HSE06. In 4, the form lies over another that a wider search found at its site. In 3, the form leaves a lasting rearrangement of the film.", "r²SCAN": 0.237, "LAK": 0.236, "HSE06": 0.239}, {"member": "In:Ga:Zn = 5:0:1, cooled at 30 K/ps", "note": "Over 28 values, with a standard error of about 0.009. In 3, the form lies over another that a wider search found at its site. In 2, the form leaves a lasting rearrangement of the film.", "r²SCAN": 0.229, "LAK": 0.228, "HSE06": 0.23}, {"member": "In:Ga:Zn = 2:0:1, cooled at 30 K/ps", "note": "Over 32 values, with a standard error of about 0.007. In 10, the form leaves a lasting rearrangement of the film. In 4, the form lies over another that a wider search found at its site. In 2, the form relaxes to another structure in HSE06.", "r²SCAN": 0.234, "LAK": 0.233, "HSE06": 0.235}, {"member": "In:Ga:Zn = 1:0:1, cooled at 10 K/ps", "note": "Over 28 values, with a standard error of about 0.011. In 11, the form leaves a lasting rearrangement of the film. In 1, the form relaxes to another structure in HSE06. In 1, the form lies over another that a wider search found at its site.", "r²SCAN": 0.215, "LAK": 0.213, "HSE06": 0.216}, {"member": "In:Ga:Zn = 1:0:2, cooled at 10 K/ps", "note": "Over 27 values, with a standard error of about 0.012. In 4, the form lies over another that a wider search found at its site. In 1, the form relaxes to another structure in HSE06. In 5, the form leaves a lasting rearrangement of the film.", "r²SCAN": 0.227, "LAK": 0.225, "HSE06": 0.228}, {"member": "In:Ga:Zn = 1:0:3, cooled at 30 K/ps", "note": "Over 31 values, with a standard error of about 0.010. In 11, the form leaves a lasting rearrangement of the film. In 7, the form lies over another that a wider search found at its site.", "r²SCAN": 0.217, "LAK": 0.215, "HSE06": 0.217}, {"member": "In:Ga:Zn = 1:0:5, cooled at 30 K/ps", "note": "Over 27 values, with a standard error of about 0.011. In 12, the form leaves a lasting rearrangement of the film. In 8, the form lies over another that a wider search found at its site.", "r²SCAN": 0.224, "LAK": 0.222, "HSE06": 0.224}], "agreement": {"margin": 0.018, "all methods": {"on_each_member's_sign": {"agree": 7, "disagree": 0}, "on_each_pair's_order": {"agree": 3, "disagree": 0, "too_close_to_tell": 18}}, "LAK against r²SCAN": {"on_each_member's_sign": {"agree": 7, "disagree": 0}, "on_each_pair's_order": {"agree": 3, "disagree": 0, "too_close_to_tell": 18}, "mean_difference": -0.00157, "mean_absolute_difference_as_percent_of_the_mean_size": 0.7, "mean_absolute_difference_in_changes_between_members_as_percent_of_their_mean_size": null}, "HSE06 against r²SCAN": {"on_each_member's_sign": {"agree": 7, "disagree": 0}, "on_each_pair's_order": {"agree": 3, "disagree": 0, "too_close_to_tell": 18}, "mean_difference": 0.000857, "mean_absolute_difference_as_percent_of_the_mean_size": 0.4, "mean_absolute_difference_in_changes_between_members_as_percent_of_their_mean_size": null}}}, {"quantity": "the mean over a film of the size of ²H's C_Q at a hydroxyl's H at charge −1 (with two electrons trapped on metals), in MHz", "methods_and_checks": ["Plane-wave PAW DFT in VASP 6.6.1, with the potentials In_d, Ga_d_GW, Zn, O and H, at 450 eV, in a periodic amorphous cell of about 72 metal atoms, made self-consistent at the one k-point (¼, ¼, ¼). Each run begins with a rough one in PBEsol, which in a charged cell gives a BRMIX warning, as it starts from neutral atoms. Every run is a single point at a structure that r²SCAN relaxed in our DFT code, in a cell that a learned potential had quenched. A defect's structure is a minimum from a search about one site. It needn't be the lowest there, nor its charge the stable one. The cell has one defect for about 100 O, and a uniform background cancels any charge. Its O are matched to the perfect film's by the least movement, which also names any vacant site, and a distance from the defect is from the nearest of that site and its H. r²SCAN and LAK are meta-GGAs, and HSE06 is a screened hybrid. A quadrupole coupling, as NMR sees it, is C_Q = eQV_zz/h, where V_zz is the largest principal value in size of the electric field gradient at the nucleus, with the atoms at rest and no spin. η is that tensor's asymmetry, from 0 to 1, and near 1 the sign of C_Q means little. Q is 2.85783 for ²H, −25.58 for ¹⁷O, 772 for ¹¹⁵In, 107 for ⁷¹Ga and 122 for ⁶⁷Zn, in mb (Pyykkö, Mol. Phys. 116, 1328, 2018), the last good to 8%. The cores are frozen, so their polarisation is left out. The atoms described are any H, any hydroxyl's O, the nearest metal to any H on metal and, where electrons are trapped, the nearby metal or pair of metals whose spheres gain most s electrons in r²SCAN. Beside an H, those must also match the metals that hold the electrons in our DFT code. If that leaves no O or no metal, the most changed one is added, which is that within 4 Å whose 1s level the defect moves most, up or down. In, Ga and Zn count as bonded to O within 2.65, 2.35 and 2.5 Å, and to H within 2.45, 2.2 and 2.25, and H to O within 1.3. Against PySCF's r²SCAN with all electrons in 11 small molecules, the gradients at In, Ga and Zn were on average 10 to 12% too small with the usual potentials, and 2 to 4% with semicore ones, which free the next s and p shells. With either they were about 4% too small at O, and 3% too large at H. In four cells of amorphous InGaZnO₄, semicore potentials raised In's by 10%, Ga's by 9% and Zn's by 4%. No value here is corrected for that. In five defects' cells with the usual potentials, a cutoff of 600 eV or four k-points moved an element's in r²SCAN by under 1% on average. No larger cell was tried, and no second code has repeated a film. Against seven measured couplings of Zn, Ga and O in crystalline oxides and hydroxides, r²SCAN's median miss was 20%, which misses our bar of 15%, LAK's 20% and HSE06's 18%. r²SCAN's were 20 to 26% too small at three Ga, 43% at the one Zn, and up to 17% too large at three O. With semicore potentials, which we tried afterwards, its median miss was 18%. We found none at In or H, or in a film. Sites with no such form, which can be most of them, give no value. Two sites that lead to one form count once, and a quantity is over those that have it in all its methods. The methods share their atoms, so they can agree on a difference that is only the sample's scatter."], "members": [{"member": "In:Ga:Zn = 1:0:0, cooled at 30 K/ps", "note": "Over 35 values, with a standard error of about 0.008. In 28, the form is shallow in r²SCAN, and may ionise in a larger cell. In 26, the form leaves a lasting rearrangement of the film. In 35, the form is of a sort that in HSE06 is almost never as stable as charge +1, except in Ga-rich films with no In. In 4, the form relaxes to another structure in HSE06. In 11, the form lies over another that a wider search found at its site.", "r²SCAN": 0.235, "LAK": 0.234, "HSE06": 0.237}, {"member": "In:Ga:Zn = 5:0:1, cooled at 30 K/ps", "note": "Over 29 values, with a standard error of about 0.010. In 25, the form is shallow in r²SCAN, and may ionise in a larger cell. In 21, the form leaves a lasting rearrangement of the film. In 29, the form is of a sort that in HSE06 is almost never as stable as charge +1, except in Ga-rich films with no In. In 3, the form lies over another that a wider search found at its site. In 4, the form relaxes to another structure in HSE06.", "r²SCAN": 0.214, "LAK": 0.212, "HSE06": 0.215}, {"member": "In:Ga:Zn = 2:0:1, cooled at 30 K/ps", "note": "Over 33 values, with a standard error of about 0.005. In 18, the form leaves a lasting rearrangement of the film. In 33, the form is of a sort that in HSE06 is almost never as stable as charge +1, except in Ga-rich films with no In. In 28, the form is shallow in r²SCAN, and may ionise in a larger cell. In 8, the form lies over another that a wider search found at its site. In 4, the form relaxes to another structure in HSE06.", "r²SCAN": 0.248, "LAK": 0.247, "HSE06": 0.25}, {"member": "In:Ga:Zn = 1:0:1, cooled at 10 K/ps", "note": "Over 30 values, with a standard error of about 0.009. In 16, the form leaves a lasting rearrangement of the film. In 30, the form is of a sort that in HSE06 is almost never as stable as charge +1, except in Ga-rich films with no In. In 24, the form is shallow in r²SCAN, and may ionise in a larger cell. In 6, the form lies over another that a wider search found at its site. In 1, the form relaxes to another structure in HSE06.", "r²SCAN": 0.232, "LAK": 0.23, "HSE06": 0.233}, {"member": "In:Ga:Zn = 1:0:2, cooled at 10 K/ps", "note": "Over 29 values, with a standard error of about 0.009. In 24, the form is shallow in r²SCAN, and may ionise in a larger cell. In 7, the form lies over another that a wider search found at its site. In 29, the form is of a sort that in HSE06 is almost never as stable as charge +1, except in Ga-rich films with no In. In 17, the form leaves a lasting rearrangement of the film.", "r²SCAN": 0.247, "LAK": 0.246, "HSE06": 0.248}, {"member": "In:Ga:Zn = 1:0:3, cooled at 30 K/ps", "note": "Over 29 values, with a standard error of about 0.010. In 28, the form is shallow in r²SCAN, and may ionise in a larger cell. In 15, the form leaves a lasting rearrangement of the film. In 29, the form is of a sort that in HSE06 is almost never as stable as charge +1, except in Ga-rich films with no In. In 4, the form lies over another that a wider search found at its site.", "r²SCAN": 0.231, "LAK": 0.229, "HSE06": 0.232}, {"member": "In:Ga:Zn = 1:0:5, cooled at 30 K/ps", "note": "Over 24 values, with a standard error of about 0.010. In 24, the form is of a sort that in HSE06 is almost never as stable as charge +1, except in Ga-rich films with no In. In 19, the form is shallow in r²SCAN, and may ionise in a larger cell. In 11, the form leaves a lasting rearrangement of the film. In 5, the form lies over another that a wider search found at its site.", "r²SCAN": 0.22, "LAK": 0.218, "HSE06": 0.221}], "agreement": {"margin": 0.014, "all methods": {"on_each_member's_sign": {"agree": 7, "disagree": 0}, "on_each_pair's_order": {"agree": 12, "disagree": 0, "too_close_to_tell": 9}}, "LAK against r²SCAN": {"on_each_member's_sign": {"agree": 7, "disagree": 0}, "on_each_pair's_order": {"agree": 12, "disagree": 0, "too_close_to_tell": 9}, "mean_difference": -0.00157, "mean_absolute_difference_as_percent_of_the_mean_size": 0.7, "mean_absolute_difference_in_changes_between_members_as_percent_of_their_mean_size": 3.8}, "HSE06 against r²SCAN": {"on_each_member's_sign": {"agree": 7, "disagree": 0}, "on_each_pair's_order": {"agree": 12, "disagree": 0, "too_close_to_tell": 9}, "mean_difference": 0.00129, "mean_absolute_difference_as_percent_of_the_mean_size": 0.6, "mean_absolute_difference_in_changes_between_members_as_percent_of_their_mean_size": 3.1}}}, {"quantity": "the mean over a film of the size of ²H's C_Q at an H on metal at charge −1, in MHz", "methods_and_checks": ["Plane-wave PAW DFT in VASP 6.6.1, with the potentials In_d, Ga_d_GW, Zn, O and H, at 450 eV, in a periodic amorphous cell of about 72 metal atoms, made self-consistent at the one k-point (¼, ¼, ¼). Each run begins with a rough one in PBEsol, which in a charged cell gives a BRMIX warning, as it starts from neutral atoms. Every run is a single point at a structure that r²SCAN relaxed in our DFT code, in a cell that a learned potential had quenched. A defect's structure is a minimum from a search about one site. It needn't be the lowest there, nor its charge the stable one. The cell has one defect for about 100 O, and a uniform background cancels any charge. Its O are matched to the perfect film's by the least movement, which also names any vacant site, and a distance from the defect is from the nearest of that site and its H. r²SCAN and LAK are meta-GGAs, and HSE06 is a screened hybrid. A quadrupole coupling, as NMR sees it, is C_Q = eQV_zz/h, where V_zz is the largest principal value in size of the electric field gradient at the nucleus, with the atoms at rest and no spin. η is that tensor's asymmetry, from 0 to 1, and near 1 the sign of C_Q means little. Q is 2.85783 for ²H, −25.58 for ¹⁷O, 772 for ¹¹⁵In, 107 for ⁷¹Ga and 122 for ⁶⁷Zn, in mb (Pyykkö, Mol. Phys. 116, 1328, 2018), the last good to 8%. The cores are frozen, so their polarisation is left out. The atoms described are any H, any hydroxyl's O, the nearest metal to any H on metal and, where electrons are trapped, the nearby metal or pair of metals whose spheres gain most s electrons in r²SCAN. Beside an H, those must also match the metals that hold the electrons in our DFT code. If that leaves no O or no metal, the most changed one is added, which is that within 4 Å whose 1s level the defect moves most, up or down. In, Ga and Zn count as bonded to O within 2.65, 2.35 and 2.5 Å, and to H within 2.45, 2.2 and 2.25, and H to O within 1.3. Against PySCF's r²SCAN with all electrons in 11 small molecules, the gradients at In, Ga and Zn were on average 10 to 12% too small with the usual potentials, and 2 to 4% with semicore ones, which free the next s and p shells. With either they were about 4% too small at O, and 3% too large at H. In four cells of amorphous InGaZnO₄, semicore potentials raised In's by 10%, Ga's by 9% and Zn's by 4%. No value here is corrected for that. In five defects' cells with the usual potentials, a cutoff of 600 eV or four k-points moved an element's in r²SCAN by under 1% on average. No larger cell was tried, and no second code has repeated a film. Against seven measured couplings of Zn, Ga and O in crystalline oxides and hydroxides, r²SCAN's median miss was 20%, which misses our bar of 15%, LAK's 20% and HSE06's 18%. r²SCAN's were 20 to 26% too small at three Ga, 43% at the one Zn, and up to 17% too large at three O. With semicore potentials, which we tried afterwards, its median miss was 18%. We found none at In or H, or in a film. Sites with no such form, which can be most of them, give no value. Two sites that lead to one form count once, and a quantity is over those that have it in all its methods. The methods share their atoms, so they can agree on a difference that is only the sample's scatter."], "members": [{"member": "In:Ga:Zn = 1:0:0, cooled at 30 K/ps", "note": "Over 28 values, with a standard error of about 0.003. In 9, the form leaves a lasting rearrangement of the film. In 28, the form is of a sort that usually isn't the lowest at this charge. In 1, the form lies over another that a wider search found at its site. In 1, the form relaxes to another structure in HSE06.", "HSE06": 0.05}, {"member": "In:Ga:Zn = 5:0:1, cooled at 30 K/ps", "note": "Over 30 values, with a standard error of about 0.003. In 30, the form is of a sort that usually isn't the lowest at this charge. In 11, the form leaves a lasting rearrangement of the film. In 3, the form lies over another that a wider search found at its site. In 2, the form relaxes to another structure in HSE06.", "r²SCAN": 0.052, "LAK": 0.054, "HSE06": 0.054}, {"member": "In:Ga:Zn = 2:0:1, cooled at 30 K/ps", "note": "Over 33 values, with a standard error of about 0.003. In 33, the form is of a sort that usually isn't the lowest at this charge. In 1, the form lies over another that a wider search found at its site. In 2, the form relaxes to another structure in HSE06. In 10, the form leaves a lasting rearrangement of the film. In 1, the form is shallow in r²SCAN, and may ionise in a larger cell.", "r²SCAN": 0.053, "LAK": 0.055, "HSE06": 0.054}, {"member": "In:Ga:Zn = 1:0:1, cooled at 10 K/ps", "note": "Over 29 values, with a standard error of about 0.003. In 29, the form is of a sort that usually isn't the lowest at this charge. In 11, the form leaves a lasting rearrangement of the film. In 1, the form is shallow in r²SCAN, and may ionise in a larger cell. In 1, the form lies over another that a wider search found at its site. In 1, the form relaxes to another structure in HSE06.", "r²SCAN": 0.055, "LAK": 0.057, "HSE06": 0.056}, {"member": "In:Ga:Zn = 1:0:2, cooled at 10 K/ps", "note": "Over 28 values, with a standard error of about 0.003. In 8, the form leaves a lasting rearrangement of the film. In 28, the form is of a sort that usually isn't the lowest at this charge. In 2, the form is shallow in r²SCAN, and may ionise in a larger cell. In 2, the form relaxes to another structure in HSE06.", "r²SCAN": 0.053, "LAK": 0.055, "HSE06": 0.054}, {"member": "In:Ga:Zn = 1:0:3, cooled at 30 K/ps", "note": "Over 28 values, with a standard error of about 0.003. In 28, the form is of a sort that usually isn't the lowest at this charge. In 9, the form leaves a lasting rearrangement of the film. In 1, the form is shallow in r²SCAN, and may ionise in a larger cell. In 1, the form relaxes to another structure in HSE06.", "r²SCAN": 0.056}, {"member": "In:Ga:Zn = 1:0:5, cooled at 30 K/ps", "note": "Over 24 values, with a standard error of about 0.002. In 24, the form is of a sort that usually isn't the lowest at this charge. In 1, the form lies over another that a wider search found at its site. In 6, the form leaves a lasting rearrangement of the film. In 1, the form relaxes to another structure in HSE06.", "HSE06": 0.06}]}, {"quantity": "the mean over a film of the size of ¹¹⁵In's C_Q at a metal with a share of the trapped electrons at charge −1 (with two electrons trapped on metals), in MHz", "methods_and_checks": ["Plane-wave PAW DFT in VASP 6.6.1, with the potentials In_d, Ga_d_GW, Zn, O and H, at 450 eV, in a periodic amorphous cell of about 72 metal atoms, made self-consistent at the one k-point (¼, ¼, ¼). Each run begins with a rough one in PBEsol, which in a charged cell gives a BRMIX warning, as it starts from neutral atoms. Every run is a single point at a structure that r²SCAN relaxed in our DFT code, in a cell that a learned potential had quenched. A defect's structure is a minimum from a search about one site. It needn't be the lowest there, nor its charge the stable one. The cell has one defect for about 100 O, and a uniform background cancels any charge. Its O are matched to the perfect film's by the least movement, which also names any vacant site, and a distance from the defect is from the nearest of that site and its H. r²SCAN and LAK are meta-GGAs, and HSE06 is a screened hybrid. A quadrupole coupling, as NMR sees it, is C_Q = eQV_zz/h, where V_zz is the largest principal value in size of the electric field gradient at the nucleus, with the atoms at rest and no spin. η is that tensor's asymmetry, from 0 to 1, and near 1 the sign of C_Q means little. Q is 2.85783 for ²H, −25.58 for ¹⁷O, 772 for ¹¹⁵In, 107 for ⁷¹Ga and 122 for ⁶⁷Zn, in mb (Pyykkö, Mol. Phys. 116, 1328, 2018), the last good to 8%. The cores are frozen, so their polarisation is left out. The atoms described are any H, any hydroxyl's O, the nearest metal to any H on metal and, where electrons are trapped, the nearby metal or pair of metals whose spheres gain most s electrons in r²SCAN. Beside an H, those must also match the metals that hold the electrons in our DFT code. If that leaves no O or no metal, the most changed one is added, which is that within 4 Å whose 1s level the defect moves most, up or down. In, Ga and Zn count as bonded to O within 2.65, 2.35 and 2.5 Å, and to H within 2.45, 2.2 and 2.25, and H to O within 1.3. Against PySCF's r²SCAN with all electrons in 11 small molecules, the gradients at In, Ga and Zn were on average 10 to 12% too small with the usual potentials, and 2 to 4% with semicore ones, which free the next s and p shells. With either they were about 4% too small at O, and 3% too large at H. In four cells of amorphous InGaZnO₄, semicore potentials raised In's by 10%, Ga's by 9% and Zn's by 4%. No value here is corrected for that. In five defects' cells with the usual potentials, a cutoff of 600 eV or four k-points moved an element's in r²SCAN by under 1% on average. No larger cell was tried, and no second code has repeated a film. Against seven measured couplings of Zn, Ga and O in crystalline oxides and hydroxides, r²SCAN's median miss was 20%, which misses our bar of 15%, LAK's 20% and HSE06's 18%. r²SCAN's were 20 to 26% too small at three Ga, 43% at the one Zn, and up to 17% too large at three O. With semicore potentials, which we tried afterwards, its median miss was 18%. We found none at In or H, or in a film. Sites with no such form, which can be most of them, give no value. Two sites that lead to one form count once, and a quantity is over those that have it in all its methods. The methods share their atoms, so they can agree on a difference that is only the sample's scatter."], "members": [{"member": "In:Ga:Zn = 1:0:0, cooled at 30 K/ps", "note": "Over 63 values, with a standard error of about 10. In 49, the form is shallow in r²SCAN, and may ionise in a larger cell. In 46, the form leaves a lasting rearrangement of the film. In 63, the form is of a sort that in HSE06 is almost never as stable as charge +1, except in Ga-rich films with no In. In 8, the form relaxes to another structure in HSE06. In 19, the form lies over another that a wider search found at its site.", "r²SCAN": 227.0, "HSE06": 242.0}, {"member": "In:Ga:Zn = 5:0:1, cooled at 30 K/ps", "note": "Over 44 values, with a standard error of about 14. In 38, the form is shallow in r²SCAN, and may ionise in a larger cell. In 30, the form leaves a lasting rearrangement of the film. In 44, the form is of a sort that in HSE06 is almost never as stable as charge +1, except in Ga-rich films with no In. In 4, the form lies over another that a wider search found at its site. In 7, the form relaxes to another structure in HSE06.", "LAK": 261.0, "HSE06": 270.0}, {"member": "In:Ga:Zn = 2:0:1, cooled at 30 K/ps", "note": "Over 49 values, with a standard error of about 13. In 29, the form leaves a lasting rearrangement of the film. In 49, the form is of a sort that in HSE06 is almost never as stable as charge +1, except in Ga-rich films with no In. In 40, the form is shallow in r²SCAN, and may ionise in a larger cell. In 12, the form lies over another that a wider search found at its site. In 6, the form relaxes to another structure in HSE06.", "r²SCAN": 227.0, "LAK": 235.0, "HSE06": 242.0}, {"member": "In:Ga:Zn = 1:0:1, cooled at 10 K/ps", "note": "Over 38 values, with a standard error of about 14. In 22, the form leaves a lasting rearrangement of the film. In 38, the form is of a sort that in HSE06 is almost never as stable as charge +1, except in Ga-rich films with no In. In 31, the form is shallow in r²SCAN, and may ionise in a larger cell. In 7, the form lies over another that a wider search found at its site. In 2, the form relaxes to another structure in HSE06.", "r²SCAN": 260.0, "LAK": 271.0, "HSE06": 279.0}, {"member": "In:Ga:Zn = 1:0:2, cooled at 10 K/ps", "note": "Over 32 values, with a standard error of about 18. In 27, the form is shallow in r²SCAN, and may ionise in a larger cell. In 7, the form lies over another that a wider search found at its site. In 32, the form is of a sort that in HSE06 is almost never as stable as charge +1, except in Ga-rich films with no In. In 18, the form leaves a lasting rearrangement of the film.", "r²SCAN": 274.0, "LAK": 285.0, "HSE06": 293.0}, {"member": "In:Ga:Zn = 1:0:3, cooled at 30 K/ps", "note": "Over 25 values, with a standard error of about 17. In 24, the form is shallow in r²SCAN, and may ionise in a larger cell. In 13, the form leaves a lasting rearrangement of the film. In 4, the form lies over another that a wider search found at its site. In 25, the form is of a sort that in HSE06 is almost never as stable as charge +1, except in Ga-rich films with no In.", "r²SCAN": 218.0, "HSE06": 236.0}, {"member": "In:Ga:Zn = 1:0:5, cooled at 30 K/ps", "note": "Over 14 values, with a standard error of about 26. In 14, the form is of a sort that in HSE06 is almost never as stable as charge +1, except in Ga-rich films with no In. In 12, the form is shallow in r²SCAN, and may ionise in a larger cell. In 8, the form leaves a lasting rearrangement of the film. In 2, the form lies over another that a wider search found at its site.", "r²SCAN": 262.0, "LAK": 274.0, "HSE06": 285.0}]}, {"quantity": "the mean over a film of the size of ¹¹⁵In's C_Q at the most changed metal within 4 Å at charge +1, in MHz", "methods_and_checks": ["Plane-wave PAW DFT in VASP 6.6.1, with the potentials In_d, Ga_d_GW, Zn, O and H, at 450 eV, in a periodic amorphous cell of about 72 metal atoms, made self-consistent at the one k-point (¼, ¼, ¼). Each run begins with a rough one in PBEsol, which in a charged cell gives a BRMIX warning, as it starts from neutral atoms. Every run is a single point at a structure that r²SCAN relaxed in our DFT code, in a cell that a learned potential had quenched. A defect's structure is a minimum from a search about one site. It needn't be the lowest there, nor its charge the stable one. The cell has one defect for about 100 O, and a uniform background cancels any charge. Its O are matched to the perfect film's by the least movement, which also names any vacant site, and a distance from the defect is from the nearest of that site and its H. r²SCAN and LAK are meta-GGAs, and HSE06 is a screened hybrid. A quadrupole coupling, as NMR sees it, is C_Q = eQV_zz/h, where V_zz is the largest principal value in size of the electric field gradient at the nucleus, with the atoms at rest and no spin. η is that tensor's asymmetry, from 0 to 1, and near 1 the sign of C_Q means little. Q is 2.85783 for ²H, −25.58 for ¹⁷O, 772 for ¹¹⁵In, 107 for ⁷¹Ga and 122 for ⁶⁷Zn, in mb (Pyykkö, Mol. Phys. 116, 1328, 2018), the last good to 8%. The cores are frozen, so their polarisation is left out. The atoms described are any H, any hydroxyl's O, the nearest metal to any H on metal and, where electrons are trapped, the nearby metal or pair of metals whose spheres gain most s electrons in r²SCAN. Beside an H, those must also match the metals that hold the electrons in our DFT code. If that leaves no O or no metal, the most changed one is added, which is that within 4 Å whose 1s level the defect moves most, up or down. In, Ga and Zn count as bonded to O within 2.65, 2.35 and 2.5 Å, and to H within 2.45, 2.2 and 2.25, and H to O within 1.3. Against PySCF's r²SCAN with all electrons in 11 small molecules, the gradients at In, Ga and Zn were on average 10 to 12% too small with the usual potentials, and 2 to 4% with semicore ones, which free the next s and p shells. With either they were about 4% too small at O, and 3% too large at H. In four cells of amorphous InGaZnO₄, semicore potentials raised In's by 10%, Ga's by 9% and Zn's by 4%. No value here is corrected for that. In five defects' cells with the usual potentials, a cutoff of 600 eV or four k-points moved an element's in r²SCAN by under 1% on average. No larger cell was tried, and no second code has repeated a film. Against seven measured couplings of Zn, Ga and O in crystalline oxides and hydroxides, r²SCAN's median miss was 20%, which misses our bar of 15%, LAK's 20% and HSE06's 18%. r²SCAN's were 20 to 26% too small at three Ga, 43% at the one Zn, and up to 17% too large at three O. With semicore potentials, which we tried afterwards, its median miss was 18%. We found none at In or H, or in a film. Sites with no such form, which can be most of them, give no value. Two sites that lead to one form count once, and a quantity is over those that have it in all its methods. The methods share their atoms, so they can agree on a difference that is only the sample's scatter."], "members": [{"member": "In:Ga:Zn = 1:0:0, cooled at 30 K/ps", "note": "Over 29 values, with a standard error of about 10. In 3, the form relaxes to another structure in HSE06. In 4, the form lies over another that a wider search found at its site. In 3, the form leaves a lasting rearrangement of the film.", "r²SCAN": 209.0, "LAK": 208.0, "HSE06": 221.0}, {"member": "In:Ga:Zn = 5:0:1, cooled at 30 K/ps", "note": "Over 21 values, with a standard error of about 18. In 1, the form lies over another that a wider search found at its site. In 1, the form leaves a lasting rearrangement of the film.", "r²SCAN": 212.0, "LAK": 210.0, "HSE06": 224.0}, {"member": "In:Ga:Zn = 2:0:1, cooled at 30 K/ps", "note": "Over 18 values, with a standard error of about 17. In 6, the form leaves a lasting rearrangement of the film. In 3, the form lies over another that a wider search found at its site.", "r²SCAN": 243.0, "LAK": 242.0, "HSE06": 257.0}, {"member": "In:Ga:Zn = 1:0:1, cooled at 10 K/ps", "note": "Over 14 values, with a standard error of about 23. In 7, the form leaves a lasting rearrangement of the film. In 1, the form lies over another that a wider search found at its site.", "r²SCAN": 205.0, "LAK": 204.0}, {"member": "In:Ga:Zn = 1:0:2, cooled at 10 K/ps", "note": "Over 6 values, with a standard error of about 29. In 1, the form lies over another that a wider search found at its site. In 2, the form leaves a lasting rearrangement of the film.", "r²SCAN": 205.0, "LAK": 204.0}, {"member": "In:Ga:Zn = 1:0:3, cooled at 30 K/ps", "note": "Over 6 values, with a standard error of about 38. In 2, the form leaves a lasting rearrangement of the film. In 1, the form lies over another that a wider search found at its site.", "r²SCAN": 203.0, "LAK": 202.0, "HSE06": 214.0}]}, {"quantity": "the mean over a film of the size of ¹¹⁵In's C_Q at the nearest metal to an H on metal at charge −1, in MHz", "methods_and_checks": ["Plane-wave PAW DFT in VASP 6.6.1, with the potentials In_d, Ga_d_GW, Zn, O and H, at 450 eV, in a periodic amorphous cell of about 72 metal atoms, made self-consistent at the one k-point (¼, ¼, ¼). Each run begins with a rough one in PBEsol, which in a charged cell gives a BRMIX warning, as it starts from neutral atoms. Every run is a single point at a structure that r²SCAN relaxed in our DFT code, in a cell that a learned potential had quenched. A defect's structure is a minimum from a search about one site. It needn't be the lowest there, nor its charge the stable one. The cell has one defect for about 100 O, and a uniform background cancels any charge. Its O are matched to the perfect film's by the least movement, which also names any vacant site, and a distance from the defect is from the nearest of that site and its H. r²SCAN and LAK are meta-GGAs, and HSE06 is a screened hybrid. A quadrupole coupling, as NMR sees it, is C_Q = eQV_zz/h, where V_zz is the largest principal value in size of the electric field gradient at the nucleus, with the atoms at rest and no spin. η is that tensor's asymmetry, from 0 to 1, and near 1 the sign of C_Q means little. Q is 2.85783 for ²H, −25.58 for ¹⁷O, 772 for ¹¹⁵In, 107 for ⁷¹Ga and 122 for ⁶⁷Zn, in mb (Pyykkö, Mol. Phys. 116, 1328, 2018), the last good to 8%. The cores are frozen, so their polarisation is left out. The atoms described are any H, any hydroxyl's O, the nearest metal to any H on metal and, where electrons are trapped, the nearby metal or pair of metals whose spheres gain most s electrons in r²SCAN. Beside an H, those must also match the metals that hold the electrons in our DFT code. If that leaves no O or no metal, the most changed one is added, which is that within 4 Å whose 1s level the defect moves most, up or down. In, Ga and Zn count as bonded to O within 2.65, 2.35 and 2.5 Å, and to H within 2.45, 2.2 and 2.25, and H to O within 1.3. Against PySCF's r²SCAN with all electrons in 11 small molecules, the gradients at In, Ga and Zn were on average 10 to 12% too small with the usual potentials, and 2 to 4% with semicore ones, which free the next s and p shells. With either they were about 4% too small at O, and 3% too large at H. In four cells of amorphous InGaZnO₄, semicore potentials raised In's by 10%, Ga's by 9% and Zn's by 4%. No value here is corrected for that. In five defects' cells with the usual potentials, a cutoff of 600 eV or four k-points moved an element's in r²SCAN by under 1% on average. No larger cell was tried, and no second code has repeated a film. Against seven measured couplings of Zn, Ga and O in crystalline oxides and hydroxides, r²SCAN's median miss was 20%, which misses our bar of 15%, LAK's 20% and HSE06's 18%. r²SCAN's were 20 to 26% too small at three Ga, 43% at the one Zn, and up to 17% too large at three O. With semicore potentials, which we tried afterwards, its median miss was 18%. We found none at In or H, or in a film. Sites with no such form, which can be most of them, give no value. Two sites that lead to one form count once, and a quantity is over those that have it in all its methods. The methods share their atoms, so they can agree on a difference that is only the sample's scatter."], "members": [{"member": "In:Ga:Zn = 1:0:0, cooled at 30 K/ps", "note": "Over 28 values, with a standard error of about 16. In 9, the form leaves a lasting rearrangement of the film. In 28, the form is of a sort that usually isn't the lowest at this charge. In 1, the form lies over another that a wider search found at its site. In 1, the form relaxes to another structure in HSE06."}, {"member": "In:Ga:Zn = 5:0:1, cooled at 30 K/ps", "note": "Over 25 values, with a standard error of about 18. In 25, the form is of a sort that usually isn't the lowest at this charge. In 10, the form leaves a lasting rearrangement of the film. In 3, the form lies over another that a wider search found at its site. In 2, the form relaxes to another structure in HSE06."}, {"member": "In:Ga:Zn = 2:0:1, cooled at 30 K/ps", "note": "Over 17 values, with a standard error of about 18. In 17, the form is of a sort that usually isn't the lowest at this charge. In 2, the form relaxes to another structure in HSE06. In 6, the form leaves a lasting rearrangement of the film.", "r²SCAN": 249.0, "LAK": 248.0, "HSE06": 260.0}, {"member": "In:Ga:Zn = 1:0:1, cooled at 10 K/ps", "note": "Over 11 values, with a standard error of about 26. In 11, the form is of a sort that usually isn't the lowest at this charge. In 2, the form leaves a lasting rearrangement of the film. In 1, the form lies over another that a wider search found at its site. In 1, the form relaxes to another structure in HSE06."}, {"member": "In:Ga:Zn = 1:0:2, cooled at 10 K/ps", "note": "Over 4 values, with a standard error of about 16. In 4, the form is of a sort that usually isn't the lowest at this charge."}]}, {"quantity": "the mean over a film of the size of ¹⁷O's C_Q at a hydroxyl's O at charge +1, in MHz", "methods_and_checks": ["Plane-wave PAW DFT in VASP 6.6.1, with the potentials In_d, Ga_d_GW, Zn, O and H, at 450 eV, in a periodic amorphous cell of about 72 metal atoms, made self-consistent at the one k-point (¼, ¼, ¼). Each run begins with a rough one in PBEsol, which in a charged cell gives a BRMIX warning, as it starts from neutral atoms. Every run is a single point at a structure that r²SCAN relaxed in our DFT code, in a cell that a learned potential had quenched. A defect's structure is a minimum from a search about one site. It needn't be the lowest there, nor its charge the stable one. The cell has one defect for about 100 O, and a uniform background cancels any charge. Its O are matched to the perfect film's by the least movement, which also names any vacant site, and a distance from the defect is from the nearest of that site and its H. r²SCAN and LAK are meta-GGAs, and HSE06 is a screened hybrid. A quadrupole coupling, as NMR sees it, is C_Q = eQV_zz/h, where V_zz is the largest principal value in size of the electric field gradient at the nucleus, with the atoms at rest and no spin. η is that tensor's asymmetry, from 0 to 1, and near 1 the sign of C_Q means little. Q is 2.85783 for ²H, −25.58 for ¹⁷O, 772 for ¹¹⁵In, 107 for ⁷¹Ga and 122 for ⁶⁷Zn, in mb (Pyykkö, Mol. Phys. 116, 1328, 2018), the last good to 8%. The cores are frozen, so their polarisation is left out. The atoms described are any H, any hydroxyl's O, the nearest metal to any H on metal and, where electrons are trapped, the nearby metal or pair of metals whose spheres gain most s electrons in r²SCAN. Beside an H, those must also match the metals that hold the electrons in our DFT code. If that leaves no O or no metal, the most changed one is added, which is that within 4 Å whose 1s level the defect moves most, up or down. In, Ga and Zn count as bonded to O within 2.65, 2.35 and 2.5 Å, and to H within 2.45, 2.2 and 2.25, and H to O within 1.3. Against PySCF's r²SCAN with all electrons in 11 small molecules, the gradients at In, Ga and Zn were on average 10 to 12% too small with the usual potentials, and 2 to 4% with semicore ones, which free the next s and p shells. With either they were about 4% too small at O, and 3% too large at H. In four cells of amorphous InGaZnO₄, semicore potentials raised In's by 10%, Ga's by 9% and Zn's by 4%. No value here is corrected for that. In five defects' cells with the usual potentials, a cutoff of 600 eV or four k-points moved an element's in r²SCAN by under 1% on average. No larger cell was tried, and no second code has repeated a film. Against seven measured couplings of Zn, Ga and O in crystalline oxides and hydroxides, r²SCAN's median miss was 20%, which misses our bar of 15%, LAK's 20% and HSE06's 18%. r²SCAN's were 20 to 26% too small at three Ga, 43% at the one Zn, and up to 17% too large at three O. With semicore potentials, which we tried afterwards, its median miss was 18%. We found none at In or H, or in a film. Sites with no such form, which can be most of them, give no value. Two sites that lead to one form count once, and a quantity is over those that have it in all its methods. The methods share their atoms, so they can agree on a difference that is only the sample's scatter."], "members": [{"member": "In:Ga:Zn = 1:0:0, cooled at 30 K/ps", "note": "Over 29 values, with a standard error of about 0.17. In 3, the form relaxes to another structure in HSE06. In 4, the form lies over another that a wider search found at its site. In 3, the form leaves a lasting rearrangement of the film.", "r²SCAN": 5.22, "LAK": 5.5, "HSE06": 5.2}, {"member": "In:Ga:Zn = 5:0:1, cooled at 30 K/ps", "note": "Over 28 values, with a standard error of about 0.19. In 3, the form lies over another that a wider search found at its site. In 2, the form leaves a lasting rearrangement of the film.", "r²SCAN": 4.96, "LAK": 5.26, "HSE06": 4.96}, {"member": "In:Ga:Zn = 2:0:1, cooled at 30 K/ps", "note": "Over 32 values, with a standard error of about 0.17. In 10, the form leaves a lasting rearrangement of the film. In 4, the form lies over another that a wider search found at its site. In 2, the form relaxes to another structure in HSE06.", "r²SCAN": 5.23, "LAK": 5.47, "HSE06": 5.28}, {"member": "In:Ga:Zn = 1:0:1, cooled at 10 K/ps", "note": "Over 28 values, with a standard error of about 0.22. In 11, the form leaves a lasting rearrangement of the film. In 1, the form relaxes to another structure in HSE06. In 1, the form lies over another that a wider search found at its site.", "r²SCAN": 4.72, "LAK": 4.93, "HSE06": 4.77}, {"member": "In:Ga:Zn = 1:0:2, cooled at 10 K/ps", "note": "Over 27 values, with a standard error of about 0.26. In 4, the form lies over another that a wider search found at its site. In 1, the form relaxes to another structure in HSE06. In 5, the form leaves a lasting rearrangement of the film.", "r²SCAN": 5.03, "LAK": 5.31, "HSE06": 5.07}, {"member": "In:Ga:Zn = 1:0:3, cooled at 30 K/ps", "note": "Over 31 values, with a standard error of about 0.20. In 11, the form leaves a lasting rearrangement of the film. In 7, the form lies over another that a wider search found at its site.", "r²SCAN": 4.67, "LAK": 5.0, "HSE06": 4.7}, {"member": "In:Ga:Zn = 1:0:5, cooled at 30 K/ps", "note": "Over 27 values, with a standard error of about 0.26. In 12, the form leaves a lasting rearrangement of the film. In 8, the form lies over another that a wider search found at its site.", "r²SCAN": 4.83, "LAK": 5.11, "HSE06": 4.88}], "agreement": {"margin": 0.37, "all methods": {"on_each_member's_sign": {"agree": 7, "disagree": 0}, "on_each_pair's_order": {"agree": 4, "disagree": 0, "too_close_to_tell": 17}}, "LAK against r²SCAN": {"on_each_member's_sign": {"agree": 7, "disagree": 0}, "on_each_pair's_order": {"agree": 5, "disagree": 0, "too_close_to_tell": 16}, "mean_difference": 0.274, "mean_absolute_difference_as_percent_of_the_mean_size": 5.5, "mean_absolute_difference_in_changes_between_members_as_percent_of_their_mean_size": null}, "HSE06 against r²SCAN": {"on_each_member's_sign": {"agree": 7, "disagree": 0}, "on_each_pair's_order": {"agree": 5, "disagree": 0, "too_close_to_tell": 16}, "mean_difference": 0.0286, "mean_absolute_difference_as_percent_of_the_mean_size": 0.7, "mean_absolute_difference_in_changes_between_members_as_percent_of_their_mean_size": null}}}, {"quantity": "the mean over a film of the size of ¹⁷O's C_Q at a hydroxyl's O at charge −1 (with two electrons trapped on metals), in MHz", "methods_and_checks": ["Plane-wave PAW DFT in VASP 6.6.1, with the potentials In_d, Ga_d_GW, Zn, O and H, at 450 eV, in a periodic amorphous cell of about 72 metal atoms, made self-consistent at the one k-point (¼, ¼, ¼). Each run begins with a rough one in PBEsol, which in a charged cell gives a BRMIX warning, as it starts from neutral atoms. Every run is a single point at a structure that r²SCAN relaxed in our DFT code, in a cell that a learned potential had quenched. A defect's structure is a minimum from a search about one site. It needn't be the lowest there, nor its charge the stable one. The cell has one defect for about 100 O, and a uniform background cancels any charge. Its O are matched to the perfect film's by the least movement, which also names any vacant site, and a distance from the defect is from the nearest of that site and its H. r²SCAN and LAK are meta-GGAs, and HSE06 is a screened hybrid. A quadrupole coupling, as NMR sees it, is C_Q = eQV_zz/h, where V_zz is the largest principal value in size of the electric field gradient at the nucleus, with the atoms at rest and no spin. η is that tensor's asymmetry, from 0 to 1, and near 1 the sign of C_Q means little. Q is 2.85783 for ²H, −25.58 for ¹⁷O, 772 for ¹¹⁵In, 107 for ⁷¹Ga and 122 for ⁶⁷Zn, in mb (Pyykkö, Mol. Phys. 116, 1328, 2018), the last good to 8%. The cores are frozen, so their polarisation is left out. The atoms described are any H, any hydroxyl's O, the nearest metal to any H on metal and, where electrons are trapped, the nearby metal or pair of metals whose spheres gain most s electrons in r²SCAN. Beside an H, those must also match the metals that hold the electrons in our DFT code. If that leaves no O or no metal, the most changed one is added, which is that within 4 Å whose 1s level the defect moves most, up or down. In, Ga and Zn count as bonded to O within 2.65, 2.35 and 2.5 Å, and to H within 2.45, 2.2 and 2.25, and H to O within 1.3. Against PySCF's r²SCAN with all electrons in 11 small molecules, the gradients at In, Ga and Zn were on average 10 to 12% too small with the usual potentials, and 2 to 4% with semicore ones, which free the next s and p shells. With either they were about 4% too small at O, and 3% too large at H. In four cells of amorphous InGaZnO₄, semicore potentials raised In's by 10%, Ga's by 9% and Zn's by 4%. No value here is corrected for that. In five defects' cells with the usual potentials, a cutoff of 600 eV or four k-points moved an element's in r²SCAN by under 1% on average. No larger cell was tried, and no second code has repeated a film. Against seven measured couplings of Zn, Ga and O in crystalline oxides and hydroxides, r²SCAN's median miss was 20%, which misses our bar of 15%, LAK's 20% and HSE06's 18%. r²SCAN's were 20 to 26% too small at three Ga, 43% at the one Zn, and up to 17% too large at three O. With semicore potentials, which we tried afterwards, its median miss was 18%. We found none at In or H, or in a film. Sites with no such form, which can be most of them, give no value. Two sites that lead to one form count once, and a quantity is over those that have it in all its methods. The methods share their atoms, so they can agree on a difference that is only the sample's scatter."], "members": [{"member": "In:Ga:Zn = 1:0:0, cooled at 30 K/ps", "note": "Over 35 values, with a standard error of about 0.20. In 28, the form is shallow in r²SCAN, and may ionise in a larger cell. In 26, the form leaves a lasting rearrangement of the film. In 35, the form is of a sort that in HSE06 is almost never as stable as charge +1, except in Ga-rich films with no In. In 4, the form relaxes to another structure in HSE06. In 11, the form lies over another that a wider search found at its site.", "r²SCAN": 5.06, "LAK": 5.36, "HSE06": 5.07}, {"member": "In:Ga:Zn = 5:0:1, cooled at 30 K/ps", "note": "Over 29 values, with a standard error of about 0.25. In 25, the form is shallow in r²SCAN, and may ionise in a larger cell. In 21, the form leaves a lasting rearrangement of the film. In 29, the form is of a sort that in HSE06 is almost never as stable as charge +1, except in Ga-rich films with no In. In 3, the form lies over another that a wider search found at its site. In 4, the form relaxes to another structure in HSE06.", "r²SCAN": 4.91, "LAK": 5.13, "HSE06": 4.94}, {"member": "In:Ga:Zn = 2:0:1, cooled at 30 K/ps", "note": "Over 33 values, with a standard error of about 0.14. In 18, the form leaves a lasting rearrangement of the film. In 33, the form is of a sort that in HSE06 is almost never as stable as charge +1, except in Ga-rich films with no In. In 28, the form is shallow in r²SCAN, and may ionise in a larger cell. In 8, the form lies over another that a wider search found at its site. In 4, the form relaxes to another structure in HSE06.", "r²SCAN": 5.41, "LAK": 5.73, "HSE06": 5.43}, {"member": "In:Ga:Zn = 1:0:1, cooled at 10 K/ps", "note": "Over 30 values, with a standard error of about 0.21. In 16, the form leaves a lasting rearrangement of the film. In 30, the form is of a sort that in HSE06 is almost never as stable as charge +1, except in Ga-rich films with no In. In 24, the form is shallow in r²SCAN, and may ionise in a larger cell. In 6, the form lies over another that a wider search found at its site. In 1, the form relaxes to another structure in HSE06.", "r²SCAN": 5.25, "LAK": 5.46, "HSE06": 5.31}, {"member": "In:Ga:Zn = 1:0:2, cooled at 10 K/ps", "note": "Over 29 values, with a standard error of about 0.22. In 24, the form is shallow in r²SCAN, and may ionise in a larger cell. In 7, the form lies over another that a wider search found at its site. In 29, the form is of a sort that in HSE06 is almost never as stable as charge +1, except in Ga-rich films with no In. In 17, the form leaves a lasting rearrangement of the film.", "r²SCAN": 5.53, "LAK": 5.83, "HSE06": 5.57}, {"member": "In:Ga:Zn = 1:0:3, cooled at 30 K/ps", "note": "Over 29 values, with a standard error of about 0.24. In 28, the form is shallow in r²SCAN, and may ionise in a larger cell. In 15, the form leaves a lasting rearrangement of the film. In 29, the form is of a sort that in HSE06 is almost never as stable as charge +1, except in Ga-rich films with no In. In 4, the form lies over another that a wider search found at its site.", "r²SCAN": 5.06, "LAK": 5.36, "HSE06": 5.09}, {"member": "In:Ga:Zn = 1:0:5, cooled at 30 K/ps", "note": "Over 24 values, with a standard error of about 0.23. In 24, the form is of a sort that in HSE06 is almost never as stable as charge +1, except in Ga-rich films with no In. In 19, the form is shallow in r²SCAN, and may ionise in a larger cell. In 11, the form leaves a lasting rearrangement of the film. In 5, the form lies over another that a wider search found at its site.", "r²SCAN": 4.93, "LAK": 5.21, "HSE06": 4.98}], "agreement": {"margin": 0.35, "all methods": {"on_each_member's_sign": {"agree": 7, "disagree": 0}, "on_each_pair's_order": {"agree": 6, "disagree": 0, "too_close_to_tell": 15}}, "LAK against r²SCAN": {"on_each_member's_sign": {"agree": 7, "disagree": 0}, "on_each_pair's_order": {"agree": 6, "disagree": 0, "too_close_to_tell": 15}, "mean_difference": 0.276, "mean_absolute_difference_as_percent_of_the_mean_size": 5.3, "mean_absolute_difference_in_changes_between_members_as_percent_of_their_mean_size": null}, "HSE06 against r²SCAN": {"on_each_member's_sign": {"agree": 7, "disagree": 0}, "on_each_pair's_order": {"agree": 6, "disagree": 0, "too_close_to_tell": 15}, "mean_difference": 0.0343, "mean_absolute_difference_as_percent_of_the_mean_size": 0.7, "mean_absolute_difference_in_changes_between_members_as_percent_of_their_mean_size": null}}}, {"quantity": "the mean over a film of the size of ¹⁷O's C_Q at the most changed O within 4 Å at charge −1, in MHz", "methods_and_checks": ["Plane-wave PAW DFT in VASP 6.6.1, with the potentials In_d, Ga_d_GW, Zn, O and H, at 450 eV, in a periodic amorphous cell of about 72 metal atoms, made self-consistent at the one k-point (¼, ¼, ¼). Each run begins with a rough one in PBEsol, which in a charged cell gives a BRMIX warning, as it starts from neutral atoms. Every run is a single point at a structure that r²SCAN relaxed in our DFT code, in a cell that a learned potential had quenched. A defect's structure is a minimum from a search about one site. It needn't be the lowest there, nor its charge the stable one. The cell has one defect for about 100 O, and a uniform background cancels any charge. Its O are matched to the perfect film's by the least movement, which also names any vacant site, and a distance from the defect is from the nearest of that site and its H. r²SCAN and LAK are meta-GGAs, and HSE06 is a screened hybrid. A quadrupole coupling, as NMR sees it, is C_Q = eQV_zz/h, where V_zz is the largest principal value in size of the electric field gradient at the nucleus, with the atoms at rest and no spin. η is that tensor's asymmetry, from 0 to 1, and near 1 the sign of C_Q means little. Q is 2.85783 for ²H, −25.58 for ¹⁷O, 772 for ¹¹⁵In, 107 for ⁷¹Ga and 122 for ⁶⁷Zn, in mb (Pyykkö, Mol. Phys. 116, 1328, 2018), the last good to 8%. The cores are frozen, so their polarisation is left out. The atoms described are any H, any hydroxyl's O, the nearest metal to any H on metal and, where electrons are trapped, the nearby metal or pair of metals whose spheres gain most s electrons in r²SCAN. Beside an H, those must also match the metals that hold the electrons in our DFT code. If that leaves no O or no metal, the most changed one is added, which is that within 4 Å whose 1s level the defect moves most, up or down. In, Ga and Zn count as bonded to O within 2.65, 2.35 and 2.5 Å, and to H within 2.45, 2.2 and 2.25, and H to O within 1.3. Against PySCF's r²SCAN with all electrons in 11 small molecules, the gradients at In, Ga and Zn were on average 10 to 12% too small with the usual potentials, and 2 to 4% with semicore ones, which free the next s and p shells. With either they were about 4% too small at O, and 3% too large at H. In four cells of amorphous InGaZnO₄, semicore potentials raised In's by 10%, Ga's by 9% and Zn's by 4%. No value here is corrected for that. In five defects' cells with the usual potentials, a cutoff of 600 eV or four k-points moved an element's in r²SCAN by under 1% on average. No larger cell was tried, and no second code has repeated a film. Against seven measured couplings of Zn, Ga and O in crystalline oxides and hydroxides, r²SCAN's median miss was 20%, which misses our bar of 15%, LAK's 20% and HSE06's 18%. r²SCAN's were 20 to 26% too small at three Ga, 43% at the one Zn, and up to 17% too large at three O. With semicore potentials, which we tried afterwards, its median miss was 18%. We found none at In or H, or in a film. Sites with no such form, which can be most of them, give no value. Two sites that lead to one form count once, and a quantity is over those that have it in all its methods. The methods share their atoms, so they can agree on a difference that is only the sample's scatter."], "members": [{"member": "In:Ga:Zn = 1:0:0, cooled at 30 K/ps", "note": "Over 28 values, with a standard error of about 0.20. In 9, the form leaves a lasting rearrangement of the film. In 28, the form is of a sort that usually isn't the lowest at this charge. In 1, the form lies over another that a wider search found at its site. In 1, the form relaxes to another structure in HSE06."}, {"member": "In:Ga:Zn = 5:0:1, cooled at 30 K/ps", "note": "Over 30 values, with a standard error of about 0.23. In 30, the form is of a sort that usually isn't the lowest at this charge. In 11, the form leaves a lasting rearrangement of the film. In 3, the form lies over another that a wider search found at its site. In 2, the form relaxes to another structure in HSE06."}, {"member": "In:Ga:Zn = 2:0:1, cooled at 30 K/ps", "note": "Over 33 values, with a standard error of about 0.21. In 33, the form is of a sort that usually isn't the lowest at this charge. In 1, the form lies over another that a wider search found at its site. In 2, the form relaxes to another structure in HSE06. In 10, the form leaves a lasting rearrangement of the film. In 1, the form is shallow in r²SCAN, and may ionise in a larger cell.", "r²SCAN": 3.41, "LAK": 3.19, "HSE06": 3.59}, {"member": "In:Ga:Zn = 1:0:1, cooled at 10 K/ps", "note": "Over 29 values, with a standard error of about 0.23. In 29, the form is of a sort that usually isn't the lowest at this charge. In 11, the form leaves a lasting rearrangement of the film. In 1, the form is shallow in r²SCAN, and may ionise in a larger cell. In 1, the form lies over another that a wider search found at its site. In 1, the form relaxes to another structure in HSE06.", "r²SCAN": 3.57, "LAK": 3.34, "HSE06": 3.75}, {"member": "In:Ga:Zn = 1:0:2, cooled at 10 K/ps", "note": "Over 28 values, with a standard error of about 0.25. In 8, the form leaves a lasting rearrangement of the film. In 28, the form is of a sort that usually isn't the lowest at this charge. In 2, the form is shallow in r²SCAN, and may ionise in a larger cell. In 2, the form relaxes to another structure in HSE06.", "r²SCAN": 3.01, "LAK": 2.84, "HSE06": 3.17}, {"member": "In:Ga:Zn = 1:0:3, cooled at 30 K/ps", "note": "Over 28 values, with a standard error of about 0.22. In 28, the form is of a sort that usually isn't the lowest at this charge. In 9, the form leaves a lasting rearrangement of the film. In 1, the form is shallow in r²SCAN, and may ionise in a larger cell. In 1, the form relaxes to another structure in HSE06."}, {"member": "In:Ga:Zn = 1:0:5, cooled at 30 K/ps", "note": "Over 24 values, with a standard error of about 0.20. In 24, the form is of a sort that usually isn't the lowest at this charge. In 1, the form lies over another that a wider search found at its site. In 6, the form leaves a lasting rearrangement of the film. In 1, the form relaxes to another structure in HSE06.", "LAK": 2.57, "HSE06": 2.76}]}, {"quantity": "the mean over a film of the size of ⁶⁷Zn's C_Q at the most changed metal within 4 Å at charge +1, in MHz", "methods_and_checks": ["Plane-wave PAW DFT in VASP 6.6.1, with the potentials In_d, Ga_d_GW, Zn, O and H, at 450 eV, in a periodic amorphous cell of about 72 metal atoms, made self-consistent at the one k-point (¼, ¼, ¼). Each run begins with a rough one in PBEsol, which in a charged cell gives a BRMIX warning, as it starts from neutral atoms. Every run is a single point at a structure that r²SCAN relaxed in our DFT code, in a cell that a learned potential had quenched. A defect's structure is a minimum from a search about one site. It needn't be the lowest there, nor its charge the stable one. The cell has one defect for about 100 O, and a uniform background cancels any charge. Its O are matched to the perfect film's by the least movement, which also names any vacant site, and a distance from the defect is from the nearest of that site and its H. r²SCAN and LAK are meta-GGAs, and HSE06 is a screened hybrid. A quadrupole coupling, as NMR sees it, is C_Q = eQV_zz/h, where V_zz is the largest principal value in size of the electric field gradient at the nucleus, with the atoms at rest and no spin. η is that tensor's asymmetry, from 0 to 1, and near 1 the sign of C_Q means little. Q is 2.85783 for ²H, −25.58 for ¹⁷O, 772 for ¹¹⁵In, 107 for ⁷¹Ga and 122 for ⁶⁷Zn, in mb (Pyykkö, Mol. Phys. 116, 1328, 2018), the last good to 8%. The cores are frozen, so their polarisation is left out. The atoms described are any H, any hydroxyl's O, the nearest metal to any H on metal and, where electrons are trapped, the nearby metal or pair of metals whose spheres gain most s electrons in r²SCAN. Beside an H, those must also match the metals that hold the electrons in our DFT code. If that leaves no O or no metal, the most changed one is added, which is that within 4 Å whose 1s level the defect moves most, up or down. In, Ga and Zn count as bonded to O within 2.65, 2.35 and 2.5 Å, and to H within 2.45, 2.2 and 2.25, and H to O within 1.3. Against PySCF's r²SCAN with all electrons in 11 small molecules, the gradients at In, Ga and Zn were on average 10 to 12% too small with the usual potentials, and 2 to 4% with semicore ones, which free the next s and p shells. With either they were about 4% too small at O, and 3% too large at H. In four cells of amorphous InGaZnO₄, semicore potentials raised In's by 10%, Ga's by 9% and Zn's by 4%. No value here is corrected for that. In five defects' cells with the usual potentials, a cutoff of 600 eV or four k-points moved an element's in r²SCAN by under 1% on average. No larger cell was tried, and no second code has repeated a film. Against seven measured couplings of Zn, Ga and O in crystalline oxides and hydroxides, r²SCAN's median miss was 20%, which misses our bar of 15%, LAK's 20% and HSE06's 18%. r²SCAN's were 20 to 26% too small at three Ga, 43% at the one Zn, and up to 17% too large at three O. With semicore potentials, which we tried afterwards, its median miss was 18%. We found none at In or H, or in a film. Sites with no such form, which can be most of them, give no value. Two sites that lead to one form count once, and a quantity is over those that have it in all its methods. The methods share their atoms, so they can agree on a difference that is only the sample's scatter."], "members": [{"member": "In:Ga:Zn = 5:0:1, cooled at 30 K/ps", "note": "Over 7 values, with a standard error of about 5.7. In 2, the form lies over another that a wider search found at its site. In 1, the form leaves a lasting rearrangement of the film.", "r²SCAN": 26.4, "LAK": 26.8, "HSE06": 27.2}, {"member": "In:Ga:Zn = 2:0:1, cooled at 30 K/ps", "note": "Over 14 values, with a standard error of about 2.8. In 4, the form leaves a lasting rearrangement of the film. In 1, the form lies over another that a wider search found at its site. In 2, the form relaxes to another structure in HSE06.", "r²SCAN": 26.2, "LAK": 26.7, "HSE06": 26.7}, {"member": "In:Ga:Zn = 1:0:1, cooled at 10 K/ps", "note": "Over 14 values, with a standard error of about 3.4. In 4, the form leaves a lasting rearrangement of the film. In 1, the form relaxes to another structure in HSE06.", "r²SCAN": 27.6, "LAK": 28.2, "HSE06": 28.2}, {"member": "In:Ga:Zn = 1:0:2, cooled at 10 K/ps", "note": "Over 21 values, with a standard error of about 2.2. In 3, the form lies over another that a wider search found at its site. In 1, the form relaxes to another structure in HSE06. In 3, the form leaves a lasting rearrangement of the film.", "r²SCAN": 23.2, "LAK": 23.6, "HSE06": 23.8}, {"member": "In:Ga:Zn = 1:0:3, cooled at 30 K/ps", "note": "Over 25 values, with a standard error of about 2.9. In 9, the form leaves a lasting rearrangement of the film. In 6, the form lies over another that a wider search found at its site.", "r²SCAN": 26.8, "LAK": 27.4, "HSE06": 27.4}, {"member": "In:Ga:Zn = 1:0:5, cooled at 30 K/ps", "note": "Over 25 values, with a standard error of about 2.9. In 11, the form leaves a lasting rearrangement of the film. In 7, the form lies over another that a wider search found at its site.", "r²SCAN": 25.4, "LAK": 25.9, "HSE06": 26.1}], "agreement": {"margin": 8.0, "all methods": {"on_each_member's_sign": {"agree": 6, "disagree": 0}, "on_each_pair's_order": {"agree": 0, "disagree": 0, "too_close_to_tell": 15}}, "LAK against r²SCAN": {"on_each_member's_sign": {"agree": 6, "disagree": 0}, "on_each_pair's_order": {"agree": 0, "disagree": 0, "too_close_to_tell": 15}, "mean_difference": 0.5, "mean_absolute_difference_as_percent_of_the_mean_size": 1.9, "mean_absolute_difference_in_changes_between_members_as_percent_of_their_mean_size": null}, "HSE06 against r²SCAN": {"on_each_member's_sign": {"agree": 6, "disagree": 0}, "on_each_pair's_order": {"agree": 0, "disagree": 0, "too_close_to_tell": 15}, "mean_difference": 0.633, "mean_absolute_difference_as_percent_of_the_mean_size": 2.4, "mean_absolute_difference_in_changes_between_members_as_percent_of_their_mean_size": null}}}, {"quantity": "the mean over a film of the size of ⁶⁷Zn's C_Q at the nearest metal to an H on metal at charge −1, in MHz", "methods_and_checks": ["Plane-wave PAW DFT in VASP 6.6.1, with the potentials In_d, Ga_d_GW, Zn, O and H, at 450 eV, in a periodic amorphous cell of about 72 metal atoms, made self-consistent at the one k-point (¼, ¼, ¼). Each run begins with a rough one in PBEsol, which in a charged cell gives a BRMIX warning, as it starts from neutral atoms. Every run is a single point at a structure that r²SCAN relaxed in our DFT code, in a cell that a learned potential had quenched. A defect's structure is a minimum from a search about one site. It needn't be the lowest there, nor its charge the stable one. The cell has one defect for about 100 O, and a uniform background cancels any charge. Its O are matched to the perfect film's by the least movement, which also names any vacant site, and a distance from the defect is from the nearest of that site and its H. r²SCAN and LAK are meta-GGAs, and HSE06 is a screened hybrid. A quadrupole coupling, as NMR sees it, is C_Q = eQV_zz/h, where V_zz is the largest principal value in size of the electric field gradient at the nucleus, with the atoms at rest and no spin. η is that tensor's asymmetry, from 0 to 1, and near 1 the sign of C_Q means little. Q is 2.85783 for ²H, −25.58 for ¹⁷O, 772 for ¹¹⁵In, 107 for ⁷¹Ga and 122 for ⁶⁷Zn, in mb (Pyykkö, Mol. Phys. 116, 1328, 2018), the last good to 8%. The cores are frozen, so their polarisation is left out. The atoms described are any H, any hydroxyl's O, the nearest metal to any H on metal and, where electrons are trapped, the nearby metal or pair of metals whose spheres gain most s electrons in r²SCAN. Beside an H, those must also match the metals that hold the electrons in our DFT code. If that leaves no O or no metal, the most changed one is added, which is that within 4 Å whose 1s level the defect moves most, up or down. In, Ga and Zn count as bonded to O within 2.65, 2.35 and 2.5 Å, and to H within 2.45, 2.2 and 2.25, and H to O within 1.3. Against PySCF's r²SCAN with all electrons in 11 small molecules, the gradients at In, Ga and Zn were on average 10 to 12% too small with the usual potentials, and 2 to 4% with semicore ones, which free the next s and p shells. With either they were about 4% too small at O, and 3% too large at H. In four cells of amorphous InGaZnO₄, semicore potentials raised In's by 10%, Ga's by 9% and Zn's by 4%. No value here is corrected for that. In five defects' cells with the usual potentials, a cutoff of 600 eV or four k-points moved an element's in r²SCAN by under 1% on average. No larger cell was tried, and no second code has repeated a film. Against seven measured couplings of Zn, Ga and O in crystalline oxides and hydroxides, r²SCAN's median miss was 20%, which misses our bar of 15%, LAK's 20% and HSE06's 18%. r²SCAN's were 20 to 26% too small at three Ga, 43% at the one Zn, and up to 17% too large at three O. With semicore potentials, which we tried afterwards, its median miss was 18%. We found none at In or H, or in a film. Sites with no such form, which can be most of them, give no value. Two sites that lead to one form count once, and a quantity is over those that have it in all its methods. The methods share their atoms, so they can agree on a difference that is only the sample's scatter."], "members": [{"member": "In:Ga:Zn = 5:0:1, cooled at 30 K/ps", "note": "Over 5 values, with a standard error of about 1.4. In 5, the form is of a sort that usually isn't the lowest at this charge. In 1, the form leaves a lasting rearrangement of the film."}, {"member": "In:Ga:Zn = 2:0:1, cooled at 30 K/ps", "note": "Over 16 values, with a standard error of about 1.1. In 16, the form is of a sort that usually isn't the lowest at this charge. In 1, the form lies over another that a wider search found at its site. In 4, the form leaves a lasting rearrangement of the film. In 1, the form is shallow in r²SCAN, and may ionise in a larger cell."}, {"member": "In:Ga:Zn = 1:0:1, cooled at 10 K/ps", "note": "Over 18 values, with a standard error of about 1.5. In 18, the form is of a sort that usually isn't the lowest at this charge. In 9, the form leaves a lasting rearrangement of the film. In 1, the form is shallow in r²SCAN, and may ionise in a larger cell."}, {"member": "In:Ga:Zn = 1:0:2, cooled at 10 K/ps", "note": "Over 24 values, with a standard error of about 1.4. In 8, the form leaves a lasting rearrangement of the film. In 24, the form is of a sort that usually isn't the lowest at this charge. In 2, the form is shallow in r²SCAN, and may ionise in a larger cell. In 2, the form relaxes to another structure in HSE06.", "r²SCAN": 18.8, "LAK": 19.2, "HSE06": 19.4}, {"member": "In:Ga:Zn = 1:0:3, cooled at 30 K/ps", "note": "Over 26 values, with a standard error of about 1.5. In 26, the form is of a sort that usually isn't the lowest at this charge. In 9, the form leaves a lasting rearrangement of the film. In 1, the form is shallow in r²SCAN, and may ionise in a larger cell. In 1, the form relaxes to another structure in HSE06.", "LAK": 17.7, "HSE06": 17.9}, {"member": "In:Ga:Zn = 1:0:5, cooled at 30 K/ps", "note": "Over 22 values, with a standard error of about 1.5. In 22, the form is of a sort that usually isn't the lowest at this charge. In 1, the form lies over another that a wider search found at its site. In 5, the form leaves a lasting rearrangement of the film. In 1, the form relaxes to another structure in HSE06.", "r²SCAN": 19.5, "LAK": 19.9, "HSE06": 20.3}]}, {"quantity": "the mean over a film of the size of ⁶⁷Zn's C_Q at a metal with a share of the trapped electrons at charge −1 (with two electrons trapped on metals), in MHz", "methods_and_checks": ["Plane-wave PAW DFT in VASP 6.6.1, with the potentials In_d, Ga_d_GW, Zn, O and H, at 450 eV, in a periodic amorphous cell of about 72 metal atoms, made self-consistent at the one k-point (¼, ¼, ¼). Each run begins with a rough one in PBEsol, which in a charged cell gives a BRMIX warning, as it starts from neutral atoms. Every run is a single point at a structure that r²SCAN relaxed in our DFT code, in a cell that a learned potential had quenched. A defect's structure is a minimum from a search about one site. It needn't be the lowest there, nor its charge the stable one. The cell has one defect for about 100 O, and a uniform background cancels any charge. Its O are matched to the perfect film's by the least movement, which also names any vacant site, and a distance from the defect is from the nearest of that site and its H. r²SCAN and LAK are meta-GGAs, and HSE06 is a screened hybrid. A quadrupole coupling, as NMR sees it, is C_Q = eQV_zz/h, where V_zz is the largest principal value in size of the electric field gradient at the nucleus, with the atoms at rest and no spin. η is that tensor's asymmetry, from 0 to 1, and near 1 the sign of C_Q means little. Q is 2.85783 for ²H, −25.58 for ¹⁷O, 772 for ¹¹⁵In, 107 for ⁷¹Ga and 122 for ⁶⁷Zn, in mb (Pyykkö, Mol. Phys. 116, 1328, 2018), the last good to 8%. The cores are frozen, so their polarisation is left out. The atoms described are any H, any hydroxyl's O, the nearest metal to any H on metal and, where electrons are trapped, the nearby metal or pair of metals whose spheres gain most s electrons in r²SCAN. Beside an H, those must also match the metals that hold the electrons in our DFT code. If that leaves no O or no metal, the most changed one is added, which is that within 4 Å whose 1s level the defect moves most, up or down. In, Ga and Zn count as bonded to O within 2.65, 2.35 and 2.5 Å, and to H within 2.45, 2.2 and 2.25, and H to O within 1.3. Against PySCF's r²SCAN with all electrons in 11 small molecules, the gradients at In, Ga and Zn were on average 10 to 12% too small with the usual potentials, and 2 to 4% with semicore ones, which free the next s and p shells. With either they were about 4% too small at O, and 3% too large at H. In four cells of amorphous InGaZnO₄, semicore potentials raised In's by 10%, Ga's by 9% and Zn's by 4%. No value here is corrected for that. In five defects' cells with the usual potentials, a cutoff of 600 eV or four k-points moved an element's in r²SCAN by under 1% on average. No larger cell was tried, and no second code has repeated a film. Against seven measured couplings of Zn, Ga and O in crystalline oxides and hydroxides, r²SCAN's median miss was 20%, which misses our bar of 15%, LAK's 20% and HSE06's 18%. r²SCAN's were 20 to 26% too small at three Ga, 43% at the one Zn, and up to 17% too large at three O. With semicore potentials, which we tried afterwards, its median miss was 18%. We found none at In or H, or in a film. Sites with no such form, which can be most of them, give no value. Two sites that lead to one form count once, and a quantity is over those that have it in all its methods. The methods share their atoms, so they can agree on a difference that is only the sample's scatter."], "members": [{"member": "In:Ga:Zn = 2:0:1, cooled at 30 K/ps", "note": "Over 6 values, with a standard error of about 2.8. In 5, the form is shallow in r²SCAN, and may ionise in a larger cell. In 3, the form leaves a lasting rearrangement of the film. In 6, the form is of a sort that in HSE06 is almost never as stable as charge +1, except in Ga-rich films with no In. In 1, the form relaxes to another structure in HSE06. In 1, the form lies over another that a wider search found at its site.", "r²SCAN": 21.4, "LAK": 21.7, "HSE06": 22.3}, {"member": "In:Ga:Zn = 1:0:1, cooled at 10 K/ps", "note": "Over 13 values, with a standard error of about 1.7. In 8, the form leaves a lasting rearrangement of the film. In 13, the form is of a sort that in HSE06 is almost never as stable as charge +1, except in Ga-rich films with no In. In 10, the form is shallow in r²SCAN, and may ionise in a larger cell. In 3, the form lies over another that a wider search found at its site.", "r²SCAN": 16.5, "LAK": 17.0, "HSE06": 17.2}, {"member": "In:Ga:Zn = 1:0:2, cooled at 10 K/ps", "note": "Over 16 values, with a standard error of about 1.8. In 13, the form is shallow in r²SCAN, and may ionise in a larger cell. In 4, the form lies over another that a wider search found at its site. In 16, the form is of a sort that in HSE06 is almost never as stable as charge +1, except in Ga-rich films with no In. In 10, the form leaves a lasting rearrangement of the film.", "r²SCAN": 19.5, "LAK": 20.0, "HSE06": 20.2}, {"member": "In:Ga:Zn = 1:0:3, cooled at 30 K/ps", "note": "Over 20 values, with a standard error of about 2.0. In 20, the form is shallow in r²SCAN, and may ionise in a larger cell. In 9, the form leaves a lasting rearrangement of the film. In 20, the form is of a sort that in HSE06 is almost never as stable as charge +1, except in Ga-rich films with no In. In 3, the form lies over another that a wider search found at its site.", "r²SCAN": 22.4, "LAK": 23.1, "HSE06": 23.3}, {"member": "In:Ga:Zn = 1:0:5, cooled at 30 K/ps", "note": "Over 30 values, with a standard error of about 2.2. In 30, the form is of a sort that in HSE06 is almost never as stable as charge +1, except in Ga-rich films with no In. In 25, the form is shallow in r²SCAN, and may ionise in a larger cell. In 11, the form leaves a lasting rearrangement of the film. In 6, the form lies over another that a wider search found at its site.", "r²SCAN": 22.4, "LAK": 22.9, "HSE06": 23.2}], "agreement": {"margin": 3.9, "all methods": {"on_each_member's_sign": {"agree": 5, "disagree": 0}, "on_each_pair's_order": {"agree": 3, "disagree": 0, "too_close_to_tell": 7}}, "LAK against r²SCAN": {"on_each_member's_sign": {"agree": 5, "disagree": 0}, "on_each_pair's_order": {"agree": 3, "disagree": 0, "too_close_to_tell": 7}, "mean_difference": 0.5, "mean_absolute_difference_as_percent_of_the_mean_size": 2.4, "mean_absolute_difference_in_changes_between_members_as_percent_of_their_mean_size": null}, "HSE06 against r²SCAN": {"on_each_member's_sign": {"agree": 5, "disagree": 0}, "on_each_pair's_order": {"agree": 3, "disagree": 0, "too_close_to_tell": 7}, "mean_difference": 0.8, "mean_absolute_difference_as_percent_of_the_mean_size": 3.9, "mean_absolute_difference_in_changes_between_members_as_percent_of_their_mean_size": null}}}]}